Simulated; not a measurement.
{"formula": "Ca3Be6(B3O10)(BO3)2F", "space_group": "P6_3/m", "property": "band gap under pressure", "method": {"name": "r²SCAN, from cells of slightly less and more volume with the shape and atoms relaxed, at 0 K", "program": "dft", "known_error": "In our tests of r²SCAN on nine mostly stiff crystals without moments, the gap's dE/d ln V was on average 1.0 eV from the measured one and its dE/dP 7 meV per GPa, though a soft crystal's error per GPa can be many times that."}, "notes": ["The remaining notes are on the crystal's structure and ground state.", "The gap in r²SCAN is typically 20 to 30% too narrow, by our tests."], "structure": {"cell": {"a": 8.964, "c": 7.74}, "sites": [["Ca", "6h", 0.0476, 0.5106, 0.25], ["Be", "12i", 0.1438, 0.8207, 0.5714], ["B", "4f", "1/3", "2/3", 0.5551], ["B", "6h", 0.0883, 0.8914, 0.25], ["O", "2a", 0, 0, 0.25], ["O", "6h", 0.2886, 0.2336, 0.25], ["O", "12i", 0.0645, 0.2666, 0.0999], ["O", "12i", 0.1757, 0.6584, 0.5566], ["F", "2c", "1/3", "2/3", 0.25]], "relaxed_in": "r²SCAN", "starting_structure": "a measured one from the Crystallography Open Database"}, "values": {"gap_slope_with_pressure_meV_per_GPa": 13.8, "gap_slope_with_log_volume_eV": -2.13, "least_direct_gap_slope_with_log_volume_eV": -2.14, "hydrostatic_bulk_modulus_GPa": 154}, "ground_state": {"method": "r²SCAN", "program": "dft", "energy_above_hull_meV_per_atom": 0, "band_gap_eV": 6.47, "magnetic_order": "none"}, "notes_on_the_results": {"notes": ["With 2% less and more volume (steps of 0.02 in ln V), and the shape and atoms relaxed, the pressure changes by +3.21 and −2.94 GPa, which is a bulk modulus of 154 GPa. Each 1% of volume changes a by 0.30% and c by 0.40%.", "The r²SCAN gap changes by +42 meV when squeezed and by −44 meV when stretched, so dE/d ln V is −2.13 eV and dE/dP is 13.8 meV per GPa.", "The gap stays direct, so the least direct gap has nearly the same slope."]}, "run_times": {"this_property": ["r²SCAN relaxation in a fixed cell, 5 runs (62 atoms, 5×5×5 k-mesh): from 18 s (1 step) to 33 s (5 steps) on 16 vCPUs, summing to 2.0 min.", "r²SCAN single point with band energies, 3 runs (62 atoms, 3×3×3 k-mesh, bands at 24 k-points): 15 to 19 s each on 16 vCPUs (AMD EPYC), summing to 50 s.", "Together these used 46 vCPU-minutes."]}}